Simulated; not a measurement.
{"formula": "Ba2MgSi2O7", "space_group": "C2/c", "property": "surface energy and band edges", "of": {"face": "(0 0 1)", "termination": "Ba, with O at 0.15 Å beneath it as cut"}, "method": {"name": "r²SCAN on a slab, with HSE06 for the band edges that are marked so", "program": "dft", "known_error": "In our tests on ten faces, ionisation energies were on average 0.4 eV off in HSE06 and 0.8 in r²SCAN, and up to 1.1 and 1.7 too low (MgO), and seven faces' affinities 0.3 and 0.4 eV off on average, and up to 0.9 and 1.2; the surface energy is untested."}, "notes": ["The band edges are the crystal's own, and leave out the face's states in the gap.", "The cut breaks 17.7 Ba–O (2.70 to 2.94 Å) and 4.4 Si–O (1.63 Å) bonds per nm², for the two new faces together.", "The slab is bare and stoichiometric. A learned potential (PET-OMat) chose its cut and starting positions, from which r²SCAN relaxed it, with its middle held. A reconstruction may have been missed.", "The remaining notes are on the crystal's structure and ground state.", "The gap in r²SCAN is typically 20 to 30% too narrow, by our tests."], "caution": "Some of these results are doubtful; see the notes after them.", "structure": {"cell": {"a": 8.429, "b": 10.739, "c": 8.463, "beta": 110.77}, "sites": [["Ba", "8f", 0.2264, 0.0437, 0.4742], ["Mg", "4e", 0, 0.7417, 0.25], ["Si", "8f", 0.1145, 0.2835, 0.1367], ["O", "4e", 0, 0.3343, 0.25], ["O", "8f", 0.0291, 0.3523, 0.9551], ["O", "8f", 0.1105, 0.1337, 0.132], ["O", "8f", 0.1983, 0.1567, 0.7673]], "relaxed_in": "r²SCAN", "starting_structure": "a calculated one from the Materials Project", "slab": {"atoms": 72, "thickness_A": 23.7, "surface_cell": {"a": 6.83, "b": 6.83, "gamma": 103.7}}}, "values": {"surface_energy_J_per_m2": 1.23, "ionisation_energy_eV": 6.39, "electron_affinity_eV": 1.16, "ionisation_energy_hse06_eV": 7.18, "electron_affinity_hse06_eV": 0.93, "gap_at_face_eV": 3.76, "filled_surface_states_above_valence_top_eV": 1.12, "empty_surface_states_below_conduction_bottom_eV": 0.35, "tensile_surface_stress_averaged_over_directions_N_per_m": 2.7, "outer_atoms_move_out_from_slab_middle_A": {"Ba": -0.13}}, "ground_state": {"method": "r²SCAN", "program": "dft", "energy_above_hull_meV_per_atom": 0, "magnetic_order": "none"}, "notes_on_the_results": {"notes": ["Relaxing forms new Si–O bonds of 1.66 Å in place of severed ones.", "It moves O atoms by up to 2.2 Å, so the values are of a face that has rearranged, and may no longer end as it was cut.", "The face's states suggest that broken Si–O bonds are left dangling, and a face that rebonds can have a far lower energy and other band edges.", "Another cut of this face gives 1.27 J/m²."]}, "run_times": {"this_property": ["The learned potential PET-OMat, first guess at the structure, which DFT may not use (24 atoms): 10 s on 4 vCPUs (AMD EPYC).", "The learned potential PET-OMat, screening and relaxations of candidate slabs, 3 runs (at most 128 atoms): from 3.2 min (1 face) to 16 min (13 faces) on 16 vCPUs (AMD EPYC), summing to 24 min.", "r²SCAN relaxation in a fixed cell, 8 runs (cell with vacuum): from 21 s (48 atoms, 6 k-points, 7 steps) to 44 s (72 atoms, 9 k-points, 8 steps) on 16 vCPUs (AMD EPYC), summing to 3.6 min.", "r²SCAN single point, 11 runs (cell with vacuum): from 10 s (48 atoms, 4 k-points) to 28 s (72 atoms, 9 k-points) on 16 vCPUs (AMD EPYC), summing to 3.2 min.", "r²SCAN single point, 4 runs: from 10 s (24 atoms, 36 k-points) to 27 s (48 atoms, 4 k-points, cell with vacuum) on 4 vCPUs (AMD EPYC), summing to 72 s.", "r²SCAN single point with band energies, 4 runs (72 atoms, 9 k-points, bands at 20 k-points, cell with vacuum): 54 to 58 s each on 16 vCPUs (AMD EPYC), summing to 3.7 min.", "r²SCAN single point with band energies, 2 runs (24 atoms, bands at 1 k-point): 10 s (18 k-points) and 12 s (3×3×3 k-mesh) on 4 vCPUs (AMD EPYC).", "HSE06 single point with band energies (24 atoms, 18 k-points, bands at 1 k-point): 21 s on 16 vCPUs (AMD EPYC).", "HSE06 single point, 4 runs (48 atoms, 4 k-points, cell with vacuum): 36 to 48 s each on 16 vCPUs (AMD EPYC), summing to 2.8 min.", "Together these used 10 vCPU-hours.", "These runs were for 4 cuts of its faces together."]}}